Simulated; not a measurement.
{"material": "amorphous Si₀.₉Zn₀.₁O₁.₉ on monolayer MoS₂", "family": "amorphous insulators on monolayer channels", "design": {"channel": "MoS2", "host": "Si", "guest": "Zn", "share": 0.1, "nitrogen": 0}, "what": "one cell of amorphous Si₀.₉Zn₀.₁O₁.₉", "formula": "Zn4O76Si36", "method": "Quenched from the melt with the learned potential PET-MAD, which also gave the vibrations, and relaxed with its cell in r²SCAN (our DFT code). The gap with vibrations is from one snapshot, so its difference from the gap at rest is noisy. A gap is at Γ. It passes over one filled level for every 20 anions, and up to as many empty ones that are spread over fewer than ten atoms. The optical permittivity is from r²SCAN in VASP.", "check_against_measurements": {"summary": "This method failed its check, against 20 barriers for holes by photoemission on MoS₂ and WS₂ of one or more layers. A change of insulator was 1.31 eV off (root mean square), where 0.5 was allowed and predicting no change gives 1.28. The values were 1.0 eV off, and the worst, one each of TiO₂ and ZnO, 2.5 eV. Three changes of channel on silica were 0.95 eV off, against 0.57. Six conduction edges by internal photoemission were from 0.4 eV too low to 1.4 eV too high. These figures are from before hydrogen was tethered to the anions in the melt. The channel's gap, which the barrier for electrons subtracts, is unchecked, as are the density, the permittivity and the bonds.", "properties": {}}, "caveats": ["By our own rule, a cell is partly crystallised if its cations' strongest Bragg peak is over half a perfect crystal's. Glassy ones have 0.15 to 0.4 of it, and some lie between.", "The hybrid's gaps of these glasses can miss those of real films by about 2 eV either way. Silica's is 9.9 eV against a measured 8.9 (Afanas'ev and Stesmans, 2000)."], "quench_ps": 13.8, "partly_crystallised": false, "density_g_cm3": 2.404, "optical_permittivity_zz": 2.211, "gap_ev": {"r2scan": 4.442, "hse06": 5.741, "dielectric_dependent_pbe0": 8.667, "dielectric_dependent_pbe0_with_vibrations": 8.04}, "cations": {"Si": {"anions_around": 4.0, "median_bond_angstrom": 1.619}, "Zn": {"anions_around": 3.25, "median_bond_angstrom": 1.909}}, "largest_force_left_ev_angstrom": 0.029, "structure_from_learned_potential": {"lattice_angstrom": [[11.99, 0.0, 0.0], [0.0, 11.99, 0.0], [0.0, 0.0, 11.99]], "sites_fractional": [["O", 0.7177, 0.014, 0.8256], ["Zn", 0.5522, 0.5268, 0.3381], ["O", 0.0646, 0.137, 0.4888], ["Si", 0.9077, 0.2062, 0.9918], ["Si", 0.2179, 0.9206, 0.1159], ["O", 0.8398, 0.4942, 0.4818], ["O", 0.6468, 0.5868, 0.5106], ["Si", 0.5037, 0.0759, 0.4009], ["Si", 0.2948, 0.0074, 0.9012], ["O", 0.3985, 0.2882, 0.6744], ["O", 0.8863, 0.6614, 0.8495], ["O", 0.5723, 0.7371, 0.6434], ["O", 0.3125, 0.6869, 0.7495], ["O", 0.7449, 0.6485, 0.0205], ["Si", 0.4157, 0.3658, 0.7833], ["O", 0.0106, 0.1839, 0.9083], ["O", 0.7316, 0.8209, 0.1829], ["Si", 0.6896, 0.9427, 0.5083], ["O", 0.9083, 0.9331, 0.2139], ["O", 0.042, 0.5136, 0.5451], ["O", 0.5913, 0.1882, 0.851], ["Zn", 0.8954, 0.0961, 0.4471], ["O", 0.3977, 0.867, 0.649], ["Si", 0.3435, 0.5944, 0.8424], ["O", 0.0033, 0.1083, 0.2947], ["O", 0.08, 0.1795, 0.7061], ["Si", 0.7085, 0.4667, 0.4909], ["Si", 0.2969, 0.8191, 0.7267], ["O", 0.5071, 0.1648, 0.0601], ["Si", 0.4761, 0.6779, 0.1896], ["O", 0.1395, 0.6223, 0.1413], ["Si", 0.5831, 0.523, 0.8453], ["Si", 0.2396, 0.6736, 0.0676], ["O", 0.8828, 0.339, 0.2704], ["O", 0.153, 0.326, 0.5583], ["Si", 0.7165, 0.1487, 0.8226], ["O", 0.3449, 0.3146, 0.4602], ["O", 0.4649, 0.646, 0.319], ["O", 0.5413, 0.8811, 0.8099], ["O", 0.1023, 0.9896, 0.1333], ["Si", 0.1402, 0.1963, 0.5919], ["O", 0.6267, 0.0186, 0.4155], ["Si", 0.7863, 0.2701, 0.5935], ["O", 0.6911, 0.5751, 0.7845], ["Si", 0.115, 0.1545, 0.3597], ["O", 0.1821, 0.065, 0.8572], ["Si", 0.0214, 0.6101, 0.206], ["Si", 0.8767, 0.4032, 0.1554], ["O", 0.1587, 0.691, 0.4959], ["O", 0.8889, 0.512, 0.6999], ["O", 0.6513, 0.4185, 0.3782], ["O", 0.2656, 0.1448, 0.5794], ["Si", 0.6756, 0.5425, 0.0685], ["Si", 0.5742, 0.1393, 0.1779], ["O", 0.517, 0.8033, 0.1634], ["O", 0.919, 0.1121, 0.0894], ["O", 0.7918, 0.6979, 0.6406], ["O", 0.7946, 0.1935, 0.921], ["O", 0.6961, 0.3731, 0.5882], ["Si", 0.0586, 0.0994, 0.8145], ["O", 0.2159, 0.8919, 0.4472], ["O", 0.1527, 0.2832, 0.3466], ["O", 0.1835, 0.8387, 0.6585], ["O", 0.2018, 0.8028, 0.0536], ["O", 0.4777, 0.6069, 0.8695], ["O", 0.6283, 0.9113, 0.0056], ["O", 0.0429, 0.5906, 0.337], ["O", 0.2602, 0.6139, 0.9476], ["O", 0.6813, 0.214, 0.1917], ["Si", 0.6783, 0.7077, 0.566], ["Si", 0.1135, 0.5752, 0.4487], ["Si", 0.376, 0.2244, 0.5587], ["O", 0.7521, 0.4607, 0.1402], ["O", 0.5375, 0.4226, 0.7689], ["O", 0.7373, 0.802, 0.857], ["O", 0.4958, 0.1545, 0.2911], ["O", 0.3262, 0.4681, 0.7934], ["O", 0.9086, 0.3279, 0.0463], ["Si", 0.5281, 0.8601, 0.678], ["Si", 0.8645, 0.8185, 0.1575], ["Si", 0.2828, 0.9592, 0.355], ["Zn", 0.9413, 0.9368, 0.6426], ["O", 0.358, 0.6603, 0.1293], ["O", 0.9374, 0.717, 0.2053], ["O", 0.6007, 0.0058, 0.1882], ["O", 0.4114, 0.2942, 0.8984], ["O", 0.2152, 0.4889, 0.4194], ["O", 0.5726, 0.5877, 0.1457], ["O", 0.9626, 0.5071, 0.1467], ["O", 0.7579, 0.192, 0.6998], ["O", 0.2216, 0.0797, 0.3354], ["O", 0.6952, 0.8088, 0.4773], ["O", 0.8834, 0.8149, 0.0222], ["Si", 0.8154, 0.7316, 0.9408], ["Si", 0.8146, 0.613, 0.745], ["Si", 0.9844, 0.036, 0.1759], ["Si", 0.6554, 0.9064, 0.8757], ["O", 0.2769, 0.8979, 0.235], ["O", 0.299, 0.8855, 0.8435], ["O", 0.6072, 0.9504, 0.6163], ["O", 0.912, 0.3261, 0.6024], ["O", 0.4057, 0.0796, 0.8772], ["O", 0.6236, 0.4751, 0.9645], ["O", 0.7856, 0.2103, 0.471], ["Si", 0.926, 0.4601, 0.5816], ["Si", 0.4805, 0.1806, 0.9283], ["O", 0.0117, 0.8603, 0.5286], ["O", 0.2941, 0.996, 0.0359], ["Si", 0.1378, 0.8204, 0.5316], ["Zn", 0.744, 0.2813, 0.3178], ["Si", 0.2178, 0.3579, 0.4425], ["Si", 0.6203, 0.885, 0.1371], ["O", 0.816, 0.9858, 0.5326], ["O", 0.4779, 0.1506, 0.5125], ["O", 0.977, 0.0012, 0.7773], ["O", 0.4098, 0.9787, 0.3928]]}, "structure_after_r2scan": {"lattice_angstrom": [[11.888, 0.11, 0.021], [0.11, 12.113, -0.011], [0.021, -0.011, 11.936]], "sites_fractional": [["O", 0.7234, 0.0185, 0.8193], ["Zn", 0.5502, 0.5445, 0.3361], ["O", 0.0613, 0.1356, 0.498], ["Si", 0.9014, 0.2036, 0.9985], ["Si", 0.2186, 0.9235, 0.1167], ["O", 0.835, 0.4939, 0.4786], ["O", 0.643, 0.593, 0.5079], ["Si", 0.4993, 0.0674, 0.4014], ["Si", 0.2946, 0.0014, 0.9006], ["O", 0.4028, 0.2905, 0.6726], ["O", 0.8882, 0.654, 0.8477], ["O", 0.5774, 0.7417, 0.6466], ["O", 0.3202, 0.6866, 0.7439], ["O", 0.7414, 0.6596, 0.0147], ["Si", 0.4158, 0.3657, 0.7841], ["O", 0.0063, 0.1756, 0.9173], ["O", 0.7407, 0.8266, 0.1815], ["Si", 0.6919, 0.9416, 0.5053], ["O", 0.927, 0.9221, 0.21], ["O", 0.0384, 0.508, 0.5406], ["O", 0.5856, 0.1842, 0.8515], ["Zn", 0.8856, 0.1033, 0.4435], ["O", 0.3998, 0.8697, 0.6486], ["Si", 0.3454, 0.596, 0.84], ["O", 0.999, 0.1036, 0.3015], ["O", 0.0833, 0.1851, 0.7169], ["Si", 0.7022, 0.4715, 0.4884], ["Si", 0.3005, 0.8176, 0.7253], ["O", 0.4947, 0.1594, 0.0584], ["Si", 0.4795, 0.6942, 0.1866], ["O", 0.1466, 0.6204, 0.1393], ["Si", 0.5857, 0.5202, 0.8497], ["Si", 0.2403, 0.6812, 0.0649], ["O", 0.8737, 0.3358, 0.2748], ["O", 0.1504, 0.3233, 0.5606], ["Si", 0.7141, 0.1516, 0.8225], ["O", 0.3427, 0.3066, 0.4594], ["O", 0.4644, 0.6662, 0.3169], ["O", 0.5465, 0.8874, 0.8102], ["O", 0.1092, 0.0058, 0.1321], ["Si", 0.1388, 0.1962, 0.5986], ["O", 0.6256, 0.0125, 0.4102], ["Si", 0.7772, 0.2736, 0.5908], ["O", 0.6905, 0.5725, 0.7838], ["Si", 0.1114, 0.1483, 0.368], ["O", 0.176, 0.053, 0.862], ["Si", 0.0292, 0.6049, 0.2064], ["Si", 0.8804, 0.4031, 0.1616], ["O", 0.1652, 0.6791, 0.5093], ["O", 0.8874, 0.502, 0.6988], ["O", 0.642, 0.4279, 0.3756], ["O", 0.2661, 0.1445, 0.587], ["Si", 0.681, 0.5534, 0.0701], ["Si", 0.5647, 0.1407, 0.1762], ["O", 0.5239, 0.8165, 0.1591], ["O", 0.9087, 0.1103, 0.0983], ["O", 0.7957, 0.6896, 0.6384], ["O", 0.7889, 0.1949, 0.9246], ["O", 0.6889, 0.3794, 0.5862], ["Si", 0.0555, 0.0979, 0.8173], ["O", 0.2133, 0.8764, 0.4452], ["O", 0.1481, 0.2749, 0.3495], ["O", 0.1844, 0.8377, 0.6602], ["O", 0.1902, 0.8073, 0.0572], ["O", 0.4791, 0.6047, 0.8718], ["O", 0.6427, 0.9147, 0.0013], ["O", 0.0508, 0.603, 0.3392], ["O", 0.2603, 0.6226, 0.9438], ["O", 0.6572, 0.2308, 0.1913], ["Si", 0.6815, 0.7089, 0.5661], ["Si", 0.1162, 0.5712, 0.4513], ["Si", 0.3764, 0.2212, 0.5606], ["O", 0.7648, 0.4788, 0.1431], ["O", 0.5408, 0.4172, 0.7785], ["O", 0.749, 0.8084, 0.8465], ["O", 0.4827, 0.1397, 0.2885], ["O", 0.3277, 0.4707, 0.7923], ["O", 0.9048, 0.3248, 0.052], ["Si", 0.5311, 0.8642, 0.6783], ["Si", 0.8734, 0.8143, 0.1518], ["Si", 0.281, 0.9505, 0.36], ["Zn", 0.9437, 0.9358, 0.6377], ["O", 0.3631, 0.6775, 0.1213], ["O", 0.9358, 0.7042, 0.1945], ["O", 0.6165, 0.0149, 0.1815], ["O", 0.4037, 0.2923, 0.8973], ["O", 0.2138, 0.4801, 0.417], ["O", 0.5773, 0.6, 0.1484], ["O", 0.9812, 0.4916, 0.1604], ["O", 0.7524, 0.2008, 0.7012], ["O", 0.2183, 0.0709, 0.3471], ["O", 0.7009, 0.8085, 0.4774], ["O", 0.891, 0.8132, 0.0156], ["Si", 0.8197, 0.7337, 0.9342], ["Si", 0.8157, 0.6056, 0.7438], ["Si", 0.9856, 0.0357, 0.1783], ["Si", 0.6646, 0.9113, 0.8701], ["O", 0.2771, 0.8975, 0.2357], ["O", 0.3035, 0.8801, 0.8445], ["O", 0.6092, 0.9519, 0.614], ["O", 0.9064, 0.3223, 0.5929], ["O", 0.3988, 0.0795, 0.8712], ["O", 0.6302, 0.4792, 0.9707], ["O", 0.7702, 0.2121, 0.4693], ["Si", 0.9224, 0.4551, 0.5767], ["Si", 0.4721, 0.1777, 0.926], ["O", 0.0093, 0.845, 0.5315], ["O", 0.3019, 0.9884, 0.0353], ["Si", 0.1382, 0.8092, 0.5351], ["Zn", 0.7286, 0.289, 0.3155], ["Si", 0.2146, 0.3507, 0.4427], ["Si", 0.6305, 0.8929, 0.1334], ["O", 0.8177, 0.9871, 0.5278], ["O", 0.4777, 0.1445, 0.5128], ["O", 0.9728, 0.0075, 0.7695], ["O", 0.408, 0.9692, 0.4006]]}, "run_times": ["r²SCAN and HSE06 on the channel in our DFT code, 2 runs (3 to 12 atoms): 8 to 30 s each on 16 vCPUs (AMD EPYC, Intel Xeon).", "melt, quench and vibrations of the glass with PET-MAD, 6 runs (116 atoms): 1,247 to 2,965 s each on 4 vCPUs (AMD EPYC, Intel Xeon).", "r²SCAN relaxation of the glass in our DFT code, 6 runs (116 atoms): 167 to 259 s each on 16 vCPUs (AMD EPYC, Intel Xeon).", "levels of the glass in our DFT code, once with HSE06 and twice with dielectric-dependent PBE0, 6 runs (116 atoms): 216 to 389 s each on 16 vCPUs (AMD EPYC, Intel Xeon).", "melt and quench of the film with PET-MAD, 16 runs (140 atoms): 1,826 to 2,728 s each on 4 vCPUs (AMD EPYC).", "relaxation of the sheet on the film with PET-MAD and D3, 16 runs (176 atoms): 410 to 1,169 s each on 4 vCPUs (AMD EPYC).", "r²SCAN+rVV10 relaxation of the stack in our DFT code, 16 runs (176 atoms): 52 to 173 s each on 16 vCPUs (AMD EPYC, Intel Xeon)."]}